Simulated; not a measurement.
{"formula": "Nb7Ni6", "space_group": "R-3m", "property": "vacancy", "of": {"defect": "Nb vacancy", "site": ["Nb", "6c", 0, 0, 0.347], "charge": 0}, "method": {"name": "r²SCAN supercell, relaxed in a fixed cell", "program": "dft", "known_error": "In 25 pure metals the vacancy's energy was 0.3 eV from the measured one on average and up to 1.1 eV off; no alloy or metallic compound was checked, and of magnetic compounds only two oxides, whose O vacancies were 0.3 and 0.9 eV too high."}, "notes": ["It is in a ferromagnetic supercell of 52 atoms that repeats every 9.8 Å.", "In the compound the chemical potential of Nb is at most its element's, and wherever it is lower, the vacancy costs less by as much.", "An element's sites are numbered in the order in which the structure lists them."], "caution": "Some of these results are doubtful; see the notes after them.", "structure": {"cell": {"a": 4.902, "c": 26.841}, "sites": [["Nb", "3a", 0, 0, 0], ["Nb", "6c", 0, 0, 0.1641], ["Nb", "6c", 0, 0, 0.347], ["Nb", "6c", 0, 0, 0.4514], ["Ni", "18h", 0.1635, 0.8365, 0.7448]], "relaxed_in": "r²SCAN", "starting_structure": "a calculated one from the Materials Project"}, "values": {"formation_energy_with_its_atom_put_in_its_element_eV": 2.21, "the_same_with_no_atom_moved_eV": 2.52, "element_as": "bcc Nb (space group Im-3m)", "change_of_net_moment_muB": null}, "ground_state": {"method": "r²SCAN", "program": "dft", "energy_above_hull_meV_per_atom": 0, "magnetic_order": "ferromagnetic", "kind_of_order_is_decided_in_this_method": false}, "notes_on_the_results": {"notes": ["Of the sites that DFT relaxed, the cheapest is Nb3.", "Relaxing moves the nearest atoms: 7 Nb by 0.05 to 0.22 Å inwards; 9 Ni by 0.03 Å outwards on average.", "It changes the crystal's net moment by −3.51 μB. The supercell loses most of its net moment, so a lone defect's effect on the moment may be very different.", "A learned potential (PET-OMat) gave DFT its first guesses, and found no other low minimum by pushing the atoms around this vacancy. Also relaxed: Nb1, 0.31 eV higher (its largest move is Nb's 0.12 Å); Nb4, 0.92 eV higher (its largest move is Nb's 0.65 Å); Nb2, 1.08 eV higher (its largest move is Nb's 0.11 Å).", "The remaining notes are on the crystal's structure and ground state.", "The magnetic order is undecided, since the lowest states are too close to rank with confidence. DFT often gives a metal weak moments that the real one lacks, so this one's may not be real."]}, "run_times": {"this_property": ["The learned potential PET-OMat, relaxations of a supercell with a vacancy (51 atoms, 4 defect positions): 29 s on 16 vCPUs (Intel Xeon).", "r²SCAN relaxation in a fixed cell, 9 runs (25 k-points, spin-polarised): from 60 s (51 atoms, 4 steps) to 2.3 min (52 atoms, 4 steps) on 16 vCPUs (AMD EPYC), summing to 16 min.", "r²SCAN single point, 6 runs: from 14 s (51 atoms, 25 k-points) to 1.9 min (51 atoms, 6×6×6 k-mesh) on 16 vCPUs (AMD EPYC), summing to 4.7 min.", "r²SCAN single point, 2 runs (13 atoms, 100 k-points, spin-polarised): 19 to 21 s each on 4 vCPUs (AMD EPYC).", "Together these used 5.6 vCPU-hours.", "Its runs, timed or not, include those on the perfect crystal, but not any shared ones behind its element's energy."]}}